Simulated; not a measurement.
{"formula": "C15H8Br2N2", "space_group": "P-1", "property": "spin–orbit splittings at the band edges", "method": {"name": "r²SCAN with spin–orbit coupling", "program": "dft", "known_error": "In our tests on 11 semiconductors with no atom heavier than tellurium, r²SCAN's split-off energies were typically 5% under the measured ones (in Carrier and Wei, arXiv:cond-mat/0403409), while its gaps are usually too narrow, and its spin splittings have had only one test against measurement (Sakano et al., arXiv:1205.3005)."}, "notes": ["The bands, and so the gap, were made self-consistent with spin–orbit coupling, with no atom moved.", "The crystal has an inversion, which with time reversal keeps every level twofold, so no band's spins are split.", "Coordinates of k are in the reciprocal axes of the conventional cell.", "The remaining notes are on the crystal's structure and ground state.", "In a crystal of molecules, the gap in r²SCAN+rVV10 was typically 35 to 45% narrower than by G₀W₀ in our tests."], "structure": {"cell": {"a": 7.033, "b": 7.46, "c": 14.427, "alpha": 102.45, "beta": 97.32, "gamma": 115.15}, "sites": [["C", "2i", 0.0094, 0.2683, 0.4868], ["C", "2i", 0.0425, 0.4816, 0.7819], ["C", "2i", 0.0492, 0.2643, 0.3937], ["C", "2i", 0.0949, 0.7204, 0.6804], ["C", "2i", 0.1332, 0.6914, 0.7771], ["C", "2i", 0.1495, 0.2545, 0.5583], ["C", "2i", 0.193, 0.8593, 0.8692], ["C", "2i", 0.2045, 0.8224, 0.9601], ["C", "2i", 0.2345, 0.0569, 0.8646], ["C", "2i", 0.2296, 0.2453, 0.3726], ["C", "2i", 0.2594, 0.9805, 0.0458], ["C", "2i", 0.2872, 0.2154, 0.9493], ["C", "2i", 0.3009, 0.1757, 0.0388], ["C", "2i", 0.3274, 0.2351, 0.5353], ["C", "2i", 0.3694, 0.2303, 0.4436], ["H", "2i", 0.1312, 0.7181, 0.497], ["H", "2i", 0.1195, 0.2561, 0.6302], ["H", "2i", 0.1702, 0.6687, 0.9647], ["H", "2i", 0.2236, 0.0889, 0.7948], ["H", "2i", 0.2681, 0.9509, 0.1161], ["H", "2i", 0.2603, 0.2418, 0.3008], ["H", "2i", 0.3146, 0.3671, 0.945], ["H", "2i", 0.5083, 0.2153, 0.4267], ["N", "2i", 0.0314, 0.6887, 0.2166], ["N", "2i", 0.28, 0.7329, 0.7034], ["Br", "2i", 0.3791, 0.3982, 0.1537], ["Br", "2i", 0.4812, 0.7876, 0.3686]], "relaxed_in": "r²SCAN+rVV10", "starting_structure": "a measured one from the Crystallography Open Database"}, "values": {"r²SCAN_gap_without_the_coupling_eV": 2.49, "r²SCAN_gap_with_the_coupling_eV": 2.48, "valence_top_at": "zone-boundary point k = (0.5, 0, 0)", "conduction_bottom_at": "near k = (0.08, −0.19, 0.57)", "valence_spin_splitting_meV": 0, "valence_spin_splitting_coefficient_α_eV_Å": 0, "conduction_spin_splitting_meV": 0, "conduction_spin_splitting_coefficient_α_eV_Å": 0}, "ground_state": {"method": "r²SCAN+rVV10", "program": "dft", "energy_above_hull_meV_per_atom": 427, "magnetic_order": "none"}, "notes_on_the_results": {"notes": ["Without the coupling, neither edge is a threefold level that lies clear of the other bands, so no split-off energy is given.", "The remaining notes are on the crystal's structure and ground state.", "Its volume ends 8% smaller than in the measured structure from which it began. The calculation leaves out thermal and zero-point expansion."]}, "run_times": {"this_property": ["r²SCAN single point, 2 runs (54 atoms): 8 s (18 k-points) and 17 s (72 k-points) on 16 vCPUs (AMD EPYC).", "r²SCAN single point with band energies, 2 runs (54 atoms, 18 k-points): 10 s (bands at 37 k-points) and 28 s (bands at 67 k-points) on 16 vCPUs.", "r²SCAN+SOC single point with band energies (54 atoms, 18 k-points, with a search for the band edges over many further k-points): 43 s on 16 vCPUs (Intel Xeon).", "Together these used 28 vCPU-minutes."]}}